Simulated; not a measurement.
{"formula": "C17H11NO", "space_group": "P-1", "property": "Bader charges", "method": {"name": "r²SCAN+rVV10, with Bader's analysis of the density", "program": "our DFT code", "known_error": "In our tests on over 100 crystals, our DFT code's and VASP's mean charges of an element differed by 0.01 e in the median, and by about 0.3 e at most, in perchlorates, where our DFT code's match a calculation with all the electrons."}, "notes": ["Sites are numbered by element in the order of the structure's list, and are given only where an element's atoms differ by 0.05 e or more.", "A Bader charge is not an oxidation state: in a salt it's usually smaller, and in an alloy it also counts how the atoms share the space.", "Our own script averages the atoms' charges, and gives any maximum of the density on a bond between two like atoms of a non-metal or metalloid to those atoms.", "The remaining notes are on the crystal's structure and ground state.", "In a crystal of molecules, the gap in r²SCAN+rVV10 was typically 35 to 45% narrower than by G₀W₀ in our tests."], "values": {"mean_charges_e": {"C": 0.1, "H": 0.06, "O": -1.15, "N": -1.28}, "charges_of_unlike_sites_e": {"C1": -0.02, "C2": -0.03, "C3": 0.02, "C4": 0.41, "C5": -0.03, "C6": 0.03, "C7": -0.02, "C8": -0.04, "C9": -0.03, "C10": -0.03, "C11": -0.04, "C12": 0.12, "C13": -0.04, "C14": 0.02, "C15": 0.51, "C16": -0.03, "C17": 0.92, "H1": 0.14, "H2": 0.04, "H3": 0.06, "H4": 0.06, "H5": 0.07, "H6": 0.04, "H7": 0.08, "H8": 0.06, "H9": 0.06, "H10": 0.04, "H11": 0.04}, "mean_basin_volumes_Å3": {"C": 10.6, "H": 6.3, "O": 13.6, "N": 22.3}}, "structure": {"cell": {"a": 3.819, "b": 10.686, "c": 14.723, "alpha": 74.14, "beta": 86.53, "gamma": 83.34}, "sites": [["C", "2i", 0.0243, 0.0347, 0.2071], ["C", "2i", 0.0298, 0.3965, 0.4184], ["C", "2i", 0.079, 0.3888, 0.3251], ["C", "2i", 0.0825, 0.5109, 0.752], ["C", "2i", 0.1163, 0.9366, 0.2884], ["C", "2i", 0.1145, 0.5024, 0.8452], ["C", "2i", 0.1262, 0.0156, 0.1192], ["C", "2i", 0.1768, 0.2966, 0.4917], ["C", "2i", 0.2799, 0.2796, 0.3067], ["C", "2i", 0.3068, 0.8206, 0.2823], ["C", "2i", 0.3181, 0.9002, 0.1122], ["C", "2i", 0.314, 0.3801, 0.8846], ["C", "2i", 0.3736, 0.1879, 0.4732], ["C", "2i", 0.4099, 0.8008, 0.1939], ["C", "2i", 0.3933, 0.3203, 0.8122], ["C", "2i", 0.4242, 0.1802, 0.3804], ["C", "2i", 0.4318, 0.3358, 0.9776], ["H", "2i", 0.0169, 0.5746, 0.8818], ["H", "2i", 0.0383, 0.95, 0.3575], ["H", "2i", 0.0567, 0.0925, 0.056], ["H", "2i", 0.1315, 0.5207, 0.5666], ["H", "2i", 0.1268, 0.8746, 0.7889], ["H", "2i", 0.1353, 0.303, 0.5639], ["H", "2i", 0.3251, 0.2736, 0.2344], ["H", "2i", 0.3748, 0.744, 0.3458], ["H", "2i", 0.402, 0.8879, 0.0433], ["H", "2i", 0.4199, 0.9033, 0.635], ["H", "2i", 0.4914, 0.1106, 0.5305], ["O", "2i", 0.2523, 0.4005, 0.7321], ["N", "2i", 0.4707, 0.6978, 0.9456]], "relaxed_in": "r²SCAN+rVV10", "starting_structure": "a measured one from the Crystallography Open Database"}, "ground_state": {"method": "r²SCAN+rVV10", "program": "our DFT code", "energy_above_hull_meV_per_atom": 231, "magnetic_order": "none"}, "notes_on_the_results": {"notes": ["The remaining notes are on the crystal's structure and ground state.", "Its volume ends 9% smaller than in the measured structure from which it began. The calculation leaves out thermal and zero-point expansion."]}, "run_times": {"this_property": ["Our DFT code, r²SCAN+rVV10 single point with Bader charges (60 atoms, 72 k-points): 31 s on 16 vCPUs (Intel Xeon)."]}}